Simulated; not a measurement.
{"title": "Selective deposition: binding and first reactions of BuNH₂ [butylamine] on bare Ru(0001)", "notation": "A star marks what is bound to the surface.", "series": [{"series": "Selective deposition: BuNH₂ [butylamine] on each surface", "what_changes": "the surface"}, {"series": "Selective deposition: each inhibitor on bare Ru(0001)", "what_changes": "the inhibitor"}], "method": {"slab": "The slab was cut from the bulk crystal, with 4 atomic layers. The lowest 2 are held at the bulk's places. For this record DFT relaxed all but the 32 held atoms of the slab's 64 (Ru₆₄), in a periodic cell of 10.79 by 10.79 Å at 120° (1.01 nm²) that is 27.5 Å high.", "dft": "Plane-wave PAW DFT, with a cutoff of 510 eV (around which the plane waves fade out), a 3×3 mesh of k-points shifted from Γ by 0.5 and 0.5 of a step, Gaussian smearing of 0.2 eV and a dipole correction. Each gas is one molecule in a box, at the same cutoff. Structures were converged on r²SCAN+rVV10's own forces, to 0.03 eV/Å unless a doubt says otherwise, by our optimiser, in which a learned potential only chooses the next point. Each energy is then a single point with a search for lower electronic states, magnetic ones included. The values in optB88-vdW, rev-vdW-DF2 and RPBE are such single points on r²SCAN+rVV10's structures, and not those methods' own minima or saddles. RPBE has no dispersion term, so can put a state that dispersion binds, as it does a large adsorbed molecule, far too high.", "search_for_poses": "Poses of the whole molecule were proposed by the learned potential PET-MAD-S 1.6.0 and another learned potential, from 240 starts and by brief heating. DFT relaxed 7 of the lowest. The bound state is the lowest that stayed whole, of those and of the reactions' own starts, and a lower one may exist.", "search_for_reactions": "The sorts of reaction were chosen by rule, from the molecule's groups and the face's sites. Each was searched with the potential PET-MAD (PET-MAD-S 1.6, learned from r²SCAN without spin), with D3(BJ) added, from many docked starts at a few sites of each kind and from the lowest poses, by climbing from half-made bonds and by driving them. DFT followed the likeliest paths of the likeliest sorts, going by their tops and by how firmly their products are held. A product is its own path's, and a lower one may lie at another site. A saddle has a negative curvature in DFT, and was followed down on both sides. No barrier was searched for between the gas, the bound state and a path's own start. A lower path, or another reaction altogether, may exist.", "warnings": "The optimiser's points go through the program's interface for dynamics, which can warn of a trajectory's energy whenever the search jumps to an unrelated structure. A real change of electronic state at a given structure shows against its single point, and is then listed as a doubt.", "states": "All of these are r²SCAN+rVV10's, unless a key names another method. An atom's number is its place in the cell, and a bonded neighbour is any atom within about 1.3 times the sum of the covalent radii, which at a saddle can be a mere contact. Energies count from the surface before the step, with any arriving gas far away. An imaginary wavenumber is from DFT's curvature along a direction that the optimiser's model gave, so its size is a lower limit. Where a molecule has no bound empty level, its LUMO is a state of its box. A d band's centre is taken from 10 eV below the Fermi level to 5 eV above. The dipole is the whole cell's, and is positive where its positive end is on top. Lists of vibrations hold the other atoms still, and so can give a smaller imaginary one. Positions are those of the molecule and the atoms that hold it, with the vacuum along +z."}, "known_errors": ["This method's transition states missed our check against measurements: r²SCAN+rVV10 put 18 of 19, mostly of small molecules on silicon and metals, lower against the gas than experiments do, and was off by 0.38 eV on average (76% of their mean size, or 3.7 decades in a rate at 250 °C), and rev-vdW-DF2 by 0.30 eV (59%). A second check judged r²SCAN+rVV10's mean errors by pass marks that we fixed beforehand. Its measurements are mostly of small molecules, and its desorptions mostly of weakly bound ones, near 200 K. The 55 free-energy barriers to desorption from metals were 22% off, mostly too high, which passes, but is no better than guessing one value for all (rev-vdW-DF2 was 30% off, mostly too low, and misses). Without Au and Ag r²SCAN+rVV10's error is 32%, which would miss. The 31 on bare oxides and graphite were 18% off, which passes (rev-vdW-DF2 was 29% off, and misses). The 20 prefactors of desorption were 1.5 decades off, mostly too high, which only just passes, but is no better than guessing one value for all. The 16 free-energy barriers to a first reaction on metals were 26% off, mostly too low, which misses (rev-vdW-DF2 was 26% off, mostly too low, and misses). The 14 free-energy barriers to a layer's decomposition on metals were 51% off, mostly too high, which misses, and is no better than guessing one value for all (rev-vdW-DF2 was 50% off, and misses). The worst was four times too high, in a perfect layer that left its fragments no free site, and 3 more layers gave no value. The 10 chances that a precursor reacts at a collision were 4.2 decades off, too high in 8, which misses, and is no better than guessing one value for all (rev-vdW-DF2 was 4.0 decades off, too high in 8, and misses). About half of those references are our estimates from the dose that saturates a face, whereas the calculation is for its best site. The 12 chances that H₂ or CH₄ reacts at a collision with a metal were 1.6 decades off, too high in 12, which passes (rev-vdW-DF2 was 1.0 decades off, too high in 10, and passes). The 43 full layers' densities were 27% off, which misses. On metals the outcome was right for 42 of 43 molecules that react on heating, and 18 of 27 that leave whole, which misses. Another 5 of its slowest cases hadn't ended. No rate was checked for a precursor of Mo, Ru or Hf, on a native oxide, or for any precursor on a layer.", "In r²SCAN+rVV10, 39 bound states moved by 0.02 eV on average (1% of the binding), and by 0.2 eV at most. The tops of 34 fastest reactions moved by 0.11 eV (11% of the barrier): four were lower by 0.1 to 0.5 eV, and three were higher, the worst by 0.8 and 1.2 eV. Once a slower reaction's top fell by 0.5 eV, which made it the fastest. Both searches share their potentials and their rules for sites, so they can miss the same path.", "Outside the rates, energies are electronic ones, extrapolated to no smearing, with no zero-point, thermal or entropy terms and no spin–orbit coupling. They hold for this slab and coverage, and the slab's size wasn't varied for this case.", "The face is one ideal slab, without steps, defects or impurities other than any that its description names, and it carries one such molecule in each cell.", "These are calculated steps on ideal slabs, and no forecast of whether or where a film grows, even where the methods agree. A rule that we built on such steps called 22 of 50 published cases of selective deposition rightly (44%), where always saying “no selectivity” gets 25."], "binding": {"value": {"quantity": "adsorption energy, which is negative where it binds. With its sign turned it's the barrier to desorption, if none lies in the way of adsorption", "eV": {"r²SCAN+rVV10": -1.85, "optB88-vdW": -1.65, "rev-vdW-DF2": -1.6, "RPBE": -0.26}, "agreement": "The slab's 3 methods with dispersion agree on the sign, and span 0.25 eV, or 14% of r²SCAN+rVV10's value. RPBE, without dispersion, has the same sign as r²SCAN+rVV10."}, "relaxed_poses_above_the_lowest_in_r²SCAN+rVV10_eV": "0.00, 0.00, 0.03, 0.03, 0.18, 0.19, 0.22. These are the relaxations' own energies, before any search for a lower magnetic state.", "held_by": "1 bond between its N and the face's Ru", "shortest_distances_Å": {"its N to the face's Ru": 2.21}, "states": {"the surface alone": {"bonded_neighbours_Å": {"Ru51": "9 Ru at 2.57 to 2.70", "Ru55": "9 Ru at 2.57 to 2.70"}, "bader_charges_e": {"Ru51": -0.06, "Ru55": -0.06}, "work_function_eV": 5.15, "d_band_centres_from_the_fermi_level_eV": {"Ru51": -1.65, "Ru55": -1.65}, "dipole_e_Å": 0.02}, "the free molecule": {"bonded_neighbours_Å": {"N69": "H79 1.01, H80 1.01, C68 1.46", "H76": "C67 1.10"}, "bader_charges_e": {"N69": -1.04, "H76": -0.04}, "homo_lumo_gap_eV": {"r²SCAN+rVV10": 5.47}}, "the bound molecule": {"bonded_neighbours_Å": {"Ru51": "9 Ru at 2.56 to 2.74", "Ru55": "N69 2.21, 9 Ru at 2.62 to 2.73", "N69": "H80 1.02, H79 1.02, C68 1.48, Ru55 2.21", "H76": "C67 1.11"}, "bader_charges_e": {"Ru51": -0.04, "Ru55": 0.12, "N69": -1.06, "H76": -0.05, "sum over the atoms from the gas": 0.09}, "work_function_eV": 3.84, "dipole_e_Å": 0.75}}, "vibrations": {"method": "r²SCAN+rVV10, harmonic, with imaginary wavenumbers written as negative", "moving_atoms": "C4H11N", "zero_point_energy_less_the_reactants_eV": 0.02, "wavenumbers_per_cm": [3478, 3408, 3098, 3048, 3033, 3028, 2998, 2979, 2931, 2855, 2743, 1607, 1479, 1475, 1463, 1451, 1416, 1403, 1389, 1373, 1322, 1304, 1292, 1221, 1189, 1162, 1094, 1078, 1047, 1021, 946, 923, 848, 808, 701, 579, 480, 370, 336, 283, 247, 204, 173, 145, 79, 73, 54, 34]}, "positions_Å": "Ru51 -1.37 5.46 12.30; Ru55 1.35 5.46 12.37; C65 -2.06 3.07 15.80; C66 -0.71 3.76 15.68; C67 -0.84 5.25 15.43; C68 0.45 6.03 15.45; N69 1.49 5.46 14.57; H70 -2.62 3.45 16.65; H71 -2.66 3.26 14.90; H72 -1.95 1.99 15.90; H73 -0.11 3.58 16.59; H74 -0.15 3.29 14.85; H75 -1.53 5.70 16.16; H76 -1.37 5.41 14.46; H77 0.28 7.06 15.13; H78 0.84 6.06 16.48; H79 2.36 5.96 14.71; H80 1.67 4.49 14.84"}, "reactions": [{"sort": "scission of one of its C–H bonds", "equation": "BuNH₂ → C₄H₁₀N* + H*, by C–H scission", "reacting_bonds": {"where_the_path's_search_began": "at a C bonded to two C and two H, over one Ru atom", "bonds_to_break": ["C67–H75"], "pairs_that_the_search_drew_together": ["H75–Ru55", "C67–Ru55"]}, "outcome": "One saddle was found on the path.", "values": [{"quantity": "barrier, from the bound molecule to the highest saddle", "eV": {"r²SCAN+rVV10": 0.59, "optB88-vdW": 0.72, "rev-vdW-DF2": 0.6, "RPBE": 0.83}, "agreement": "The slab's 3 methods with dispersion span 0.13 eV, or 22% of r²SCAN+rVV10's value."}, {"quantity": "energy of the highest saddle, from the reactants apart", "eV": {"r²SCAN+rVV10": -1.25, "optB88-vdW": -0.93, "rev-vdW-DF2": -1.01, "RPBE": 0.57}, "agreement": "The slab's 3 methods with dispersion agree on the sign, and span 0.32 eV, or 26% of r²SCAN+rVV10's value. RPBE, without dispersion, has the opposite sign to r²SCAN+rVV10."}, {"quantity": "reaction energy with all the products on the surface, from the reactants apart", "eV": {"r²SCAN+rVV10": -2.12, "optB88-vdW": -1.63, "rev-vdW-DF2": -1.77, "RPBE": 0.02}, "agreement": "The slab's 3 methods with dispersion agree on the sign, and span 0.49 eV, or 23% of r²SCAN+rVV10's value."}], "states": [{"state": "the path's start", "is": "a minimum", "energy_eV": -1.76, "lengths_Å": {"C67–H75": 1.12, "H75–Ru55": 2.08, "C67–Ru55": 3.13}, "bonded_neighbours_Å": {"Ru55": "9 Ru at 2.56 to 2.74", "C67": "H76 1.10, H75 1.12, C68 1.51, C66 1.52", "H75": "C67 1.12"}, "bader_charges_e": {"Ru55": -0.04, "C67": 0.06, "H75": -0.06, "sum over the atoms from the gas": 0.11}, "work_function_eV": 3.84, "dipole_e_Å": 0.75, "other_bonds_since_the_reactants": "Ru54–N69 formed"}, {"state": "the saddle", "is": "a saddle", "energy_eV": -1.25, "lengths_Å": {"C67–H75": 1.55, "H75–Ru55": 1.68, "C67–Ru55": 2.31}, "imaginary_wavenumber_per_cm": 931, "bonded_neighbours_Å": {"Ru55": "H75 1.68, C67 2.31, 9 Ru at 2.63 to 2.77", "C67": "H76 1.10, C68 1.51, C66 1.53, Ru55 2.31", "H75": "Ru55 1.68"}, "bader_charges_e": {"Ru55": 0.08, "C67": -0.14, "H75": -0.06, "sum over the atoms from the gas": -0.08}, "work_function_eV": 3.86, "dipole_e_Å": 0.73, "other_bonds_since_the_reactants": "Ru54–N69 formed"}, {"state": "the path's end", "is": "a minimum", "energy_eV": -2.12, "lengths_Å": {"C67–H75": 2.86, "H75–Ru55": 1.87, "C67–Ru55": 2.17}, "bonded_neighbours_Å": {"Ru55": "H75 1.87, C67 2.17, 9 Ru at 2.61 to 2.80", "C67": "H76 1.17, C68 1.53, C66 1.53, Ru55 2.17, Ru50 2.43", "H75": "Ru55 1.87, Ru60 1.88, Ru59 1.90"}, "bader_charges_e": {"Ru55": 0.18, "C67": -0.2, "H75": -0.28, "sum over the atoms from the gas": -0.46}, "work_function_eV": 3.82, "dipole_e_Å": 0.75, "other_bonds_since_the_reactants": "Ru50–C67, Ru50–H76, Ru54–N69, Ru59–H75 and Ru60–H75 formed"}], "vibrations_at_its_top": {"method": "r²SCAN+rVV10, harmonic, with imaginary wavenumbers written as negative", "moving_atoms": "C4H11NRu", "zero_point_energy_less_the_reactants_eV": -0.14, "wavenumbers_per_cm": [3491, 3411, 3099, 3051, 2993, 2977, 2963, 2956, 2931, 2902, 1811, 1611, 1482, 1473, 1457, 1445, 1398, 1396, 1349, 1303, 1295, 1273, 1197, 1126, 1102, 1074, 1045, 1026, 970, 938, 910, 856, 757, 611, 556, 538, 405, 395, 333, 273, 232, 221, 188, 170, 161, 135, 102, 90, 75, 52, -936]}, "positions_Å": {"the saddle": "Ru54 2.69 3.11 12.35; Ru55 1.33 5.45 12.37; C65 2.40 7.52 15.77; C66 1.21 6.61 15.54; C67 1.47 5.38 14.68; C68 2.62 4.53 15.17; N69 2.62 3.20 14.53; H70 3.22 7.00 16.28; H71 2.81 7.91 14.82; H72 2.12 8.39 16.37; H73 0.82 6.27 16.51; H74 0.40 7.18 15.07; H75 2.21 6.20 13.58; H76 0.55 4.78 14.66; H77 3.59 4.99 14.94; H78 2.56 4.42 16.26; H79 3.43 2.66 14.85; H80 1.79 2.67 14.80", "the path's end": "Ru50 0.00 3.13 12.32; Ru54 2.72 3.10 12.34; Ru55 1.28 5.39 12.40; Ru59 4.07 5.45 12.31; Ru60 2.69 7.82 12.32; C65 0.02 6.64 15.55; C66 -0.47 5.31 15.01; C67 0.58 4.50 14.24; C68 1.77 4.14 15.14; N69 2.59 3.08 14.52; H70 0.80 6.51 16.30; H71 0.44 7.27 14.76; H72 -0.81 7.19 16.01; H73 -0.87 4.70 15.83; H74 -1.38 5.49 14.38; H75 2.66 6.23 13.33; H76 0.05 3.46 14.16; H77 2.41 5.02 15.28; H78 1.43 3.81 16.13; H79 3.54 3.09 14.89; H80 2.21 2.17 14.74"}}, {"sort": "scission of its N–H bond", "equation": "BuNH₂ → C₄H₁₀N* + H*, by N–H scission", "reacting_bonds": {"where_the_path's_search_began": "over one Ru atom", "bonds_to_break": ["N69–H79"], "pairs_that_the_search_drew_together": ["H79–Ru49", "N69–Ru49"]}, "outcome": "One saddle was found on the path.", "values": [{"quantity": "barrier, from the bound molecule to the highest saddle", "eV": {"r²SCAN+rVV10": 1.24, "optB88-vdW": 1.24, "rev-vdW-DF2": 1.18, "RPBE": 1.29}, "agreement": "The slab's 3 methods with dispersion span 0.06 eV, or 5% of r²SCAN+rVV10's value."}, {"quantity": "energy of the highest saddle, from the reactants apart", "eV": {"r²SCAN+rVV10": -0.6, "optB88-vdW": -0.41, "rev-vdW-DF2": -0.43, "RPBE": 1.03}, "agreement": "The slab's 3 methods with dispersion agree on the sign, and span 0.19 eV, or 32% of r²SCAN+rVV10's value. RPBE, without dispersion, has the opposite sign to r²SCAN+rVV10."}, {"quantity": "reaction energy with all the products on the surface, from the reactants apart", "eV": {"r²SCAN+rVV10": -2.02, "optB88-vdW": -1.71, "rev-vdW-DF2": -1.74, "RPBE": -0.34}, "agreement": "The slab's 3 methods with dispersion agree on the sign, and span 0.31 eV, or 15% of r²SCAN+rVV10's value. RPBE, without dispersion, has the same sign as r²SCAN+rVV10."}], "states": [{"state": "the saddle", "is": "a saddle", "energy_eV": -0.6, "lengths_Å": {"N69–H79": 1.57, "H79–Ru49": 2.08, "N69–Ru49": 2.04}, "imaginary_wavenumber_per_cm": 1199, "bonded_neighbours_Å": {"Ru49": "N69 2.04, 9 Ru at 2.59 to 2.75", "N69": "H80 1.01, C68 1.45, Ru49 2.04", "H79": "Ru50 1.91"}, "bader_charges_e": {"Ru49": 0.23, "N69": -1.05, "H79": 0.01, "sum over the atoms from the gas": -0.27}, "work_function_eV": 4.18, "dipole_e_Å": 0.56, "other_bonds_since_the_reactants": "Ru50–H79 formed"}, {"state": "the path's end", "is": "a minimum", "energy_eV": -2.02, "lengths_Å": {"N69–H79": 2.99, "H79–Ru49": 1.86, "N69–Ru49": 2.13}, "bonded_neighbours_Å": {"Ru49": "H79 1.86, N69 2.13, 9 Ru at 2.58 to 2.79", "N69": "H80 1.02, C68 1.47, Ru52 2.09, Ru49 2.13", "H79": "Ru49 1.86, Ru50 1.90, Ru61 1.91"}, "bader_charges_e": {"Ru49": 0.23, "N69": -1.07, "H79": -0.28, "sum over the atoms from the gas": -0.62}, "work_function_eV": 4.29, "dipole_e_Å": 0.5, "other_bonds_since_the_reactants": "Ru50–H79, Ru52–N69 and Ru61–H79 formed"}]}], "rates": {"about": "Rates are by transition-state theory, from each named method's energies on r²SCAN+rVV10's structures, with a value for each temperature. The spread is the range of the methods' logarithms. rev-vdW-DF2 and optB88-vdW are close kin, so their agreement shows little. Gases are ideal, with their translation, rigid rotation, symmetry number and spin. Calculated vibrations are r²SCAN+rVV10's harmonic ones, of the whole molecule and of the surface's light atoms that it engages. A small imaginary one counts as real, and any under 50 cm⁻¹ is raised to that. Estimated vibrations come from a rule of ours, which turns a gas's rigid motions into soft vibrations and is fitted to calculated ones, so their prefactors are only typical ones. On 919 calculated states, most of them outside that fit, it misses the free energy's thermal part by 12% on average (about 13-fold in a rate at 280 °C), and by far more with bulky ligands, so it's shifted to match a like calculated state where there is one. Every site is taken to cover 0.2 nm², to match the calculated one, to ignore its neighbours and to trap each molecule that strikes it while it's empty. Desorption follows from that by detailed balance. “At once” marks a constant over kT/h, about 10¹³ s⁻¹, where this theory fails and no spread is given. A reaction's rate is how fast an unreacted site is converted for good, if that were its only reaction. A product can fall back until its by-product leaves, or until a further step uses it up, which is assumed to take a second. Only the time that a site spends unreacted is counted, so a rate can exceed that step's. An H atom that splits off an arriving molecule on a metal is assumed not to return. The rate includes the wait for a molecule, so it can't exceed the collisions, and methods that all reach that limit may still differ on the barrier. Tunnelling, other conformers and a weakly bound molecule's free gliding are left out, so the spread isn't the whole error. These are single steps on an ideal face, and not rates of growth.", "celsius": [150, 250, 350, 450], "gas_pressure_Pa": 10, "log10_collisions_with_a_site_per_second": [4.5, 4.4, 4.4, 4.4], "the_whole_molecule": {"vibrations": "calculated", "entropy_of_adsorption_J_per_mol_K_at_250_C_and_1_bar": -190, "desorption": {"log10_prefactor_per_second_at_250_C": 18.1, "arrhenius_activation_energy_eV_at_250_C": {"r²SCAN+rVV10": 1.78, "rev-vdW-DF2": 1.54, "optB88-vdW": 1.58}, "log10_rate_constant_per_second": {"r²SCAN+rVV10": [-3.1, 1.0, 3.7, 5.7], "rev-vdW-DF2": [-0.2, 3.3, 5.7, 7.4], "optB88-vdW": [-0.7, 2.9, 5.3, 7.1], "spread": [2.9, 2.3, 2.0, 1.7]}}, "log10_share_of_sites_taken_if_it_did_not_react": {"r²SCAN+rVV10": [0.0, 0.0, -0.1, -1.3], "rev-vdW-DF2": [0.0, 0.0, -1.3, -3.0], "optB88-vdW": [0.0, 0.0, -1.0, -2.7], "spread": [0.0, 0.0, 1.2, 1.7]}}, "reactions": [{"equation": "BuNH₂ → C₄H₁₀N* + H*, by C–H scission", "note": "By r²SCAN+rVV10 at 250 °C its H could return within a second, so its rate holds only if that H is carried off.", "vibrations": "calculated", "over_its_transition_state_from_the_bound_molecule": {"log10_prefactor_per_second_at_250_C": 12.8, "arrhenius_activation_energy_eV_at_250_C": {"r²SCAN+rVV10": 0.47, "rev-vdW-DF2": 0.47, "optB88-vdW": 0.59}, "log10_rate_constant_per_second": {"r²SCAN+rVV10": [7.2, 8.3, 9.0, 9.5], "rev-vdW-DF2": [7.2, 8.2, 9.0, 9.5], "optB88-vdW": [5.8, 7.1, 8.0, 8.7], "spread": [1.4, 1.2, 1.0, 0.8]}}, "log10_reverse_rate_constant_per_second": {"r²SCAN+rVV10": [2.8, 5.0, 6.4, 7.4], "rev-vdW-DF2": [4.1, 6.0, 7.3, 8.2], "optB88-vdW": [4.9, 6.6, 7.8, 8.6], "spread": [2.1, 1.6, 1.4, 1.2]}, "log10_chance_that_a_colliding_molecule_reacts_before_it_leaves": {"r²SCAN+rVV10": [0.0, 0.0, 0.0, 0.0], "rev-vdW-DF2": [0.0, 0.0, 0.0, 0.0], "optB88-vdW": [0.0, 0.0, 0.0, 0.0], "spread": [0.0, 0.0, 0.0, 0.0]}, "log10_rate_per_site_per_second_if_it_were_the_only_reaction": {"r²SCAN+rVV10": [4.5, 4.4, 4.4, 4.4], "rev-vdW-DF2": [4.5, 4.4, 4.4, 4.4], "optB88-vdW": [4.5, 4.4, 4.4, 4.3], "spread": [0.0, 0.0, 0.0, 0.1]}}, {"equation": "BuNH₂ → C₄H₁₀N* + H*, by N–H scission", "note": "By r²SCAN+rVV10 at 350 °C its H could return within a second, so its rate holds only if that H is carried off.", "vibrations": "calculated and estimated", "over_its_transition_state_from_the_bound_molecule": {"log10_prefactor_per_second_at_250_C": 12.8, "log10_rate_constant_per_second": {"r²SCAN+rVV10": [-0.5, 2.0, 3.7, 5.0], "rev-vdW-DF2": [0.3, 2.6, 4.3, 5.5], "optB88-vdW": [-0.5, 2.1, 3.8, 5.0], "spread": [0.8, 0.6, 0.6, 0.5]}}, "log10_rate_per_site_per_second_if_it_were_the_only_reaction": {"r²SCAN+rVV10": [-0.5, 2.0, 3.6, 3.6], "rev-vdW-DF2": [0.3, 2.6, 2.9, 2.5], "optB88-vdW": [-0.5, 2.0, 2.8, 2.3], "spread": [0.8, 0.6, 0.8, 1.3]}}]}, "run_times": ["placing of the adsorbate's starts, by geometry alone: 5 s on 4 vCPUs (Intel Xeon).", "relaxations with a learned potential, and not DFT, 2 runs (80 atoms): 1 to 27 s each on one shared H100.", "anneals by molecular dynamics, and relaxations with a learned potential, and not DFT, 3 runs (80 atoms): 29 to 62 s each on one shared H100.", "search for poses with the learned potential PET-MAD-S 1.6.0 and D3 (80 atoms): 766 s on 16 vCPUs (AMD EPYC).", "r²SCAN+rVV10 relaxation, with the learned potential PET-MAD choosing the steps, 10 runs (64 to 80 atoms): 88 to 515 s each on 16 vCPUs (AMD EPYC, Intel Xeon).", "r²SCAN+rVV10 single point, with a search for lower electronic states, 11 runs (64 to 80 atoms): 700 to 1,248 s each on 16 vCPUs (AMD EPYC, Intel Xeon).", "r²SCAN+rVV10 relaxation of a molecule in the DFT code, with the learned potential PET-MAD choosing the steps (16 atoms): 23 s on 8 vCPUs (AMD EPYC).", "r²SCAN+rVV10 single point of a molecule in the DFT code, with a search for lower electronic states (16 atoms): 20 s on 8 vCPUs (AMD EPYC).", "search for the step's paths with the learned potential PET-MAD and D3(BJ), 2 runs (80 atoms): 1,464 to 2,369 s each on 16 vCPUs (AMD EPYC).", "r²SCAN+rVV10 search for saddles and their ends in the DFT code, with the learned potential PET-MAD choosing the steps, 2 runs (80 atoms): 3,365 to 3,536 s each on 16 vCPUs (AMD EPYC).", "rev-vdW-DF2 single point of a molecule in the DFT code, with a search for lower electronic states (16 atoms): 29 s on 8 vCPUs (AMD EPYC).", "optB88-vdW single point of a molecule in the DFT code, with a search for lower electronic states (16 atoms): 22 s on 8 vCPUs (AMD EPYC).", "RPBE single point of a molecule in the DFT code, with a search for lower electronic states (16 atoms): 23 s on 8 vCPUs (AMD EPYC).", "rev-vdW-DF2 single point, with a search for lower electronic states, 2 runs (64 to 80 atoms): 237 to 441 s each on 16 vCPUs (AMD EPYC).", "optB88-vdW single point, with a search for lower electronic states, 2 runs (64 to 80 atoms): 221 to 420 s each on 16 vCPUs (AMD EPYC).", "RPBE single point, with a search for lower electronic states, 2 runs (64 to 80 atoms): 198 to 380 s each on 16 vCPUs (AMD EPYC).", "rev-vdW-DF2 single points on 3 structures in the DFT code, with a search for lower electronic states, 2 runs (80 atoms): 1,386 to 1,592 s each on 16 vCPUs (AMD EPYC).", "optB88-vdW single points on 3 structures in the DFT code, with a search for lower electronic states, 2 runs (80 atoms): 1,377 to 1,568 s each on 16 vCPUs (AMD EPYC).", "RPBE single points on 3 structures in the DFT code, with a search for lower electronic states, 2 runs (80 atoms): 995 to 1,035 s each on 16 vCPUs (AMD EPYC, Intel Xeon).", "r²SCAN+rVV10 force constants by finite differences in the DFT code, 7 runs (64 to 80 atoms): 320 to 3,109 s each on 16 vCPUs (AMD EPYC, Intel Xeon).", "r²SCAN+rVV10 force constants by finite differences in the DFT code (16 atoms): 709 s on 8 vCPUs (Intel Xeon)."]}